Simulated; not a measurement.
{"formula": "Na2Cd2TeO6", "space_group": "C2/m", "property": "effective masses", "method": {"name": "r²SCAN without spin–orbit coupling or phonons, as the bare bands' conductivity masses, averaged over each edge's carriers at 300 K", "program": "The DFT code and BoltzTraP2 26.3.1", "known_error": "We have no test on bands as narrow as its holes', whose masses depend strongly on the functional, and whose real carriers often hop as small polarons, while in our tests the electrons' masses of 12 semiconductors were 8% off HSE06's."}, "notes": ["A carrier's mass is the harmonic mean over directions.", "The distance to the next band is the least at one k-point, among the states within 0.1 eV of the edge.", "Coordinates of k are in the reciprocal axes of the conventional cell.", "The remaining notes are on the crystal's structure and ground state.", "The gap of an oxide of Zn, Cd, In or tetravalent Sn in r²SCAN is often half the real one."], "structure": {"cell": {"a": 5.781, "b": 9.561, "c": 5.789, "beta": 110}, "sites": [["Na", "4g", 0, 0.1734, 0], ["Cd", "4h", 0, 0.3386, 0.5], ["Te", "2c", 0, 0, 0.5], ["O", "4i", 0.2076, 0, 0.2974], ["O", "8j", 0.2063, 0.1467, 0.7052]], "relaxed_in": "r²SCAN", "starting_structure": "a calculated one, made by putting other elements into a structure from the Materials Project or the Crystallography Open Database and relaxing it with the learned potential PET-OMat"}, "values": {"electron_mass_mₑ": 0.36, "electron_masses_by_direction_mₑ": {"at 2° from the normal to the ab plane": 0.46, "across that direction": 0.33}, "electron_density_of_states_mass_mₑ": 0.36, "effective_density_of_conduction_states_at_300_K_per_cm3": 5.5e+18, "conduction_bottom_at": "Γ", "distance_to_the_next_conduction_band_eV": 3.54, "hole_mass_mₑ": 8.4, "hole_masses_by_direction_mₑ": {"at 16° from the normal to the bc plane": 5.2, "along b": 9.1, "at 16° from c": 19}, "hole_density_of_states_mass_mₑ": 12, "effective_density_of_valence_states_at_300_K_per_cm3": 1e+21, "valence_top_at": "zone-boundary point k = (0, 1, 0)", "distance_to_the_next_valence_band_eV": 0.2}, "ground_state": {"method": "r²SCAN", "program": "dft", "energy_above_hull_meV_per_atom": 26, "magnetic_order": "none"}, "run_times": {"this_property": ["r²SCAN single point with band energies (11 atoms, 4×4×4 k-mesh, bands at 116 k-points): 17 s on 4 vCPUs (AMD EPYC).", "r²SCAN single point with band energies, 4 runs (11 atoms, 4×4×4 k-mesh): from 8 s (bands at 144 k-points) to 15 s (bands at 320 k-points) on 16 vCPUs (AMD EPYC), summing to 43 s.", "BoltzTraP2, band interpolation and Boltzmann transport (11 atoms, 4 bands, 512 irreducible k-points): 8 s on 4 vCPUs (AMD EPYC).", "Together these used 13 vCPU-minutes."]}}